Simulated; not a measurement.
{"formula": "MnMoN2", "space_group": "P6_3/mmc", "property": "refractive index and optical absorption", "method": {"name": "r²SCAN by independent particles, moved to HSE06's gap, without excitons, local fields, phonons or spin–orbit coupling", "program": "dft", "known_error": "We have no test on magnets, and in our tests on 54 other crystals with direct gaps over 1.2 eV, it missed the refractive index measured below the gap by 3% on average."}, "notes": ["In a magnet one shift for all transitions is crude, and those within an ion's own shell, which colour many such crystals, are missing. Its magnetic order, with its orbitals, has less symmetry than the given structure, and so adds to any difference between polarisations. Domains, or warmth, would average that part out.", "The onsets share the error of HSE06's gap. In our tests on 44 magnetic insulators of 3d metals, HSE06 missed the measured gap, mostly an edge of absorption, by 0.7 eV on average, and was usually too wide.", "The remaining notes are on the crystal's structure and ground state.", "r²SCAN can choose the wrong magnetic order, or give one to a crystal that really has none."], "caution": "Some of these results are doubtful; see the notes after them.", "structure": {"cell": {"a": 2.926, "c": 10.763}, "sites": [["Mn", "2a", 0, 0, 0], ["Mo", "2c", "1/3", "2/3", 0.25], ["N", "4f", "1/3", "2/3", 0.6303]], "relaxed_in": "r²SCAN", "starting_structure": "a calculated one from the Materials Cloud three-dimensional crystals database, as copied in the data set Massive Atomic Diversity"}, "values": {"refractive_index_at_long_wavelengths": 3.85, "electronic_permittivity": 14.8, "refractive_index_at_589_nm": 4.74, "refractive_index_at_589_nm_by_polarisation": {"across c": 5.02, "along c": 4.13}, "birefringence_at_long_wavelengths": 0.612, "birefringence_at_589_nm": 0.991, "abbe_number": null, "onset_of_direct_absorption_at_1_per_μm_eV": 1.75, "onset_above_band_gap_eV": 0.51, "onset_of_direct_absorption_at_10_per_μm_eV": 2.15, "direct_absorption_at_589_nm_per_μm": 8.1, "efficiency_of_an_ideal_solar_cell_0.5_μm_thick_by_direct_absorption_percent": 18.0}, "ground_state": {"method": "r²SCAN", "program": "dft", "energy_above_hull_meV_per_atom": 0, "magnetic_order": "antiferromagnetic"}, "notes_on_the_results": {"notes": ["Every transition is moved up by 0.67 eV, which makes the least direct gap 1.74 eV, as in HSE06. The band gap in HSE06 is 1.25 eV, and without phonons nothing is absorbed between the two.", "The transition across r²SCAN's least direct gap is forbidden or nearly so: its Kane energy 2|p|²/m is under 0.01 eV. The first transition at that point whose mean Kane energy is 1 eV or more lies 1.20 eV higher.", "Some polarisation reaches 1 per μm at 1.74 eV, and at 1.86 eV all of them do, a spread of 0.13 eV. By axis, it is first reached at 1.75 eV across c and 1.86 eV along c.", "Up to 9 eV, the mean ε₂, smoothed, has a peak of 24 at 3.9 eV.", "Light of 589 nm lies above the direct gap, so the index there is the real part of a complex one, which we haven't tested and which can change fast with the wavelength. The mean index rises by 0.1448 from 656 to 486 nm, for an Abbe number of 25.9, which doesn't count, since the crystal absorbs at or near those wavelengths.", "Sunlight (AM1.5G) offers 37.8 mA/cm² above the band gap of 1.25 eV, of which a film 500 nm thick on a mirror, with no reflection at its front, absorbs 21.0 by direct transitions. With only the radiative loss of a perfect absorber with that gap, a film's efficiency would be 18.0%. With so indirect a gap a real film also absorbs with a phonon's help, as silicon does, and could be far more efficient.", "The order of its spins splits polarisations that the given structure makes alike, so the spread of the onsets is unsure, and the birefringence may owe something to that order.", "The remaining notes are on the crystal's structure and ground state.", "A non-collinear magnetic order, of which none was calculated, is likely to be lower.", "In its magnetic order, a distortion shifts atoms by up to 0.06 Å, which is averaged out in the structure that is given.", "Without a U, the gap in r²SCAN of a compound with moments on an open d shell can be several times too narrow."]}, "run_times": {"this_property": ["HSE06 single point with band energies (32 atoms, 24 k-points, bands at 6 k-points, spin-polarised): 77 s on 16 vCPUs (AMD EPYC).", "PBEsol+U single point (32 atoms, 8 k-points, spin-polarised): 7 s on 4 vCPUs (AMD EPYC).", "HSE06 single point (32 atoms, 24 k-points, spin-polarised): 3.5 min on 16 vCPUs (AMD EPYC).", "r²SCAN single point with independent-particle optics, 2 runs (32 atoms, 192 k-points, spin-polarised): 60 s (1 k-point for the optics, 119 empty bands) and 24 min (158 empty bands) on 16 vCPUs (AMD EPYC).", "Together these used 8.0 vCPU-hours."]}}